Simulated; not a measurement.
{"step": "TaCl5* + AlI3* → AlClI3* + TaCl4*", "face": "Al₃Ta(110)", "about": "Part of a network of reactions for the thermal atomic layer deposition of Al3Ta on itself. The slab was cut from the crystal at rev-vdW-DF2's lattice (a = 3.846, c = 8.550 Å), and is 8.1 Å thick, with its lowest 57% of atoms held and Al outermost. In rev-vdW-DF2 it had the lowest surface energy of 23 endings of 9 low-index faces that aren't polar, each in its smallest cell, at chemical potentials midway between those of the film's equilibria with its two neighbouring solids. In rev-vdW-DF2's tests of this slab with Cl, CO and an adatom, a finer k-mesh than the energies' moved an energy of adsorption by up to 0.01 eV (0.7%), a wider cell (where the site was the same) by 0.01 eV (0.6%), and more held layers by 0.04 eV (2.3%), where the percentages are of those energies' mean size.", "method": "Plane-wave PAW DFT in our DFT code. rev-vdW-DF2 made the structures and vibrations, from starts that learned potentials proposed, and r²SCAN+rVV10, optB88-vdW and RPBE are single points on those structures. optB88-vdW is close kin to rev-vdW-DF2, so their agreement shows little, and RPBE has no dispersion, so it binds large fragments too weakly. A star marks what is adsorbed. Each fragment is alone in its cell on a clean face, where a film that grows is crowded and rough. Energies are electronic, with no zero-point energy unless they say so. The slab is Al88Ta24, with its lowest 64 atoms held, in a cell of 1.86 nm² by 27.5 Å, with a dipole correction. Its k-mesh is 2×2 shifted for structures and 3×3 shifted for energies, which are extrapolated from a Gaussian smearing of 0.2 eV. Each energy had a search for lower electronic states. rev-vdW-DF2's also tested for a magnet, and the other methods have spin only where it found one. Wavenumbers are with the slab held still, so by the reduced mass the stretch of a bond to one of its atoms is too low, by up to about half where that atom is much the lighter. Reactants and products are each at their lowest found, and apart, from runs that aren't among those timed here. For a metal complex that any cycle doses, a whole silane, H2, O2, O3 and N2O, that is only among the forms in which it lands from the gas. Atoms count as bonded within 1.22 times the sum of their covalent radii plus 0.1 Å, and hollows of different stacking aren't told apart.", "search": "The learned potential PET-MAD began 36 scans and 80 guesses with the bonds half made, and refined the lowest. Another learned potential climbed from 32 copies of the lowest tops. DFT tried 1 of the lowest paths, and a lower one may exist. Moves between sites and conformers are taken to be faster than the step. One calculator jumped between all these structures, which is the likely cause of any warning on its trajectory's energy.", "known_errors": ["Against 15 barriers of small molecules on Ru, Rh, Ir and NiAl, derived from measurements (three are those of functionals that match molecular beams, one of them RPBE), the mean absolute error was 0.41 eV (46% of the mean size) in rev-vdW-DF2, 0.50 (55%) in r²SCAN+rVV10, 0.35 (39%) in optB88-vdW and 0.16 (18%) in RPBE. On average rev-vdW-DF2 put the 7 from the gas 0.56 eV (77%) too low, the 5 splittings on the surface 0.29 eV (31%) too low and the 3 recombinations 0.28 eV (22%) too high. In rev-vdW-DF2, 29 differences between them of over 0.2 eV (0.87 on average) were 58% off, and 86% had the right sign. So rev-vdW-DF2 missed our pass mark (0.2 eV and 25%, with differences under 50% off and 85% right in sign). RPBE met it. Trends between faces are barely tested. No measured case had a halogen, a precursor or a large ligand, or was on Mo or a silicide.", "In all 26 whole reactions that were checked against tabulated enthalpies (of metal halides, carbonyls and RuO₄), all four methods put the way from the gaseous precursor to the film too far uphill, by a mean 1.6 to 1.9 eV a molecule (47% to 57% of the mean size). Their spread doesn't show this error, and how it's shared among the steps is unknown.", "A random 162 steps were searched again on PET-MAD alone, about three times as hard and from another seed. In rev-vdW-DF2 its top was over 0.1 eV lower (about 14% of a typical barrier) in 24, and that much higher in 11. Only 10 of the lower ones were converged saddles that lead to the products, and those were at most 0.5 eV lower.", "As a test of the program alone, VASP made r²SCAN+rVV10 single points on the same structures for 1099 steps of smaller fragments without spin. Its barriers differed from our DFT code's by a mean 0.004 eV (0.6% of their mean size), and by at most 0.03."], "outcome": "On the lowest proposed path DFT couldn't converge this step's saddle, so the barrier is only an estimate, which may be too high or too low. The top is no stationary point: DFT relaxed it with its reacting coordinates held where PET-MAD's path was highest, and with springs on any other bond within the adsorbate that was about to part. Its distances from the slab were held too, as a first relaxation slid away from that point or was otherwise unsound. ", "reaction_energy_eV": {"rev-vdW-DF2": -0.38, "r²SCAN+rVV10": -0.21, "optB88-vdW": -0.37, "RPBE": -0.18, "range": "0.20 eV, 70% of their mean size (0.17 eV without RPBE)", "signs": "agree"}, "in_rev-vdW-DF2": {"apart": {"TaCl5*": "Ta to 4 Al and 1 Ta; Cl to 1 Al (×4)", "AlI3*": "Al to 4 Al and 1 Ta; I to 2 Al; I to 1 Al (×2)", "AlClI3*": "Al to 4 Al and 1 Ta; I to 2 Al (×2)", "TaCl4*": "Ta to 4 Al and 1 Ta; Cl to 1 Al (×4)"}, "at_the_top": {"bonds_to_the_slab_Å": {"Ta1–Al(s)": [2.85], "Cl2–Al(s)": [2.24], "Cl3–Al(s)": [2.84], "Cl5–Al(s)": [2.8], "Al7–Ta(s)": [2.73], "Al7–Al(s)": [2.83, 2.87, 3.17], "I8–Al(s)": [3.0, 3.15], "I9–Al(s)": [2.96], "I10–Al(s)": [2.83]}, "own_bonds_Å": {"Ta1–Cl2": 2.56, "Ta1–Cl3": 2.39, "Ta1–Cl4": 2.37, "Ta1–Cl5": 2.41, "Ta1–Cl6": 2.32, "Al7–I8": 2.71, "Al7–I9": 2.69, "Al7–I10": 2.74}, "bader_charge_e": -2.19, "bader_charges_e": {"Ta1": 1.74, "Cl2": -0.76, "Cl3": -0.62, "Cl4": -0.52, "Cl5": -0.65, "Cl6": -0.54, "Al7": 1.18, "I8": -0.65, "I9": -0.67, "I10": -0.7}, "work_function_eV": {"clean": 4.01, "with_it": 4.77}, "d_band_centre_of_the_bonded_atoms_when_clean_eV": 0.47, "largest_move_of_a_slab_atom_Å": 0.14}}, "notes": ["Whatever has over nine atoms other than H is in a wider cell than the rest. Each energy is taken against its own cell's clean slab.", "Past the top further bonds part, to give TaCl4* + AlClI2* + I*, so the path doesn't end at the equation's products, and any backward rate follows only from detailed balance."], "doubts": ["Some of these results are doubtful; see the notes after them."], "notes_on_the_results": {"doubts": ["AlClI3* is 0.37 eV higher in rev-vdW-DF2 in the lowest pose found with no bond past the usual limit.", "TaCl4* had the program's warning on its electronic state: unconfirmed state."]}, "run_times": ["a search for a fragment's poses with the learned potential PET-MAD (118 atoms): 1,139 s on 16 vCPUs (Intel Xeon).", "a search for a step's saddles with the learned potential PET-MAD (122 atoms): 2,823 s on 16 vCPUs (AMD EPYC).", "rev-vdW-DF2 search for a saddle and its ends in our DFT code, with the learned potential PET-MAD choosing the steps, 2 runs (122 atoms): 1,151 to 10,856 s each on 16 vCPUs (AMD EPYC, Intel Xeon).", "rev-vdW-DF2 relaxation of a slab in our DFT code (112 atoms): 74 s on 16 vCPUs (AMD EPYC).", "rev-vdW-DF2 single point on a slab in our DFT code, with a search for lower electronic states, 2 runs (112 atoms): 42 to 577 s each on 16 vCPUs (AMD EPYC).", "r²SCAN+rVV10 single point on a slab in our DFT code, with a search for lower electronic states, 2 runs (112 to 122 atoms): 257 to 316 s each on 16 vCPUs (AMD EPYC).", "optB88-vdW single point on a slab in our DFT code, with a search for lower electronic states, 2 runs (112 to 122 atoms): 103 to 368 s each on 16 vCPUs (AMD EPYC, Intel Xeon).", "RPBE single point on a slab in our DFT code, with a search for lower electronic states, 2 runs (112 to 122 atoms): 89 to 347 s each on 16 vCPUs (Intel Xeon).", "searches for saddles and their ends with a learned potential, and not DFT (122 atoms): 22 s on one shared H100.", "rev-vdW-DF2 relaxation of a held top in our DFT code, with the learned potential PET-MAD choosing the steps (122 atoms): 88 s on 16 vCPUs (AMD EPYC).", "a run of our DFT code that needed more memory (122 atoms): 818 s on 16 vCPUs (Intel Xeon).", "rev-vdW-DF2 single point on a slab in our DFT code, with a search for lower electronic states (122 atoms): 375 s on 32 vCPUs (Intel Xeon).", "rev-vdW-DF2 force constants of an adsorbate by finite differences in our DFT code, 2 runs (122 atoms): 1,488 to 7,185 s each on 16 vCPUs (Intel Xeon)."]}